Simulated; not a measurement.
{"property": "migration barrier of a dopant or an impurity", "host": "La2O3", "host_structure": "hexagonal", "guest": "Cu", "defect": "interstitial Cu", "charge": 2, "unpaired_electrons": 1, "choice_of_charge": "A rough first look in r²SCAN tried the charges +2, +1 and 0. This one was taken as the lowest of those over part of the gap. It needn't be the stable one at a given Fermi level.", "definition": "The highest point of the lowest path that was found on which the guest can travel without end in at least one direction, counted from the defect's lowest form (a form is a relaxed local minimum), at a fixed charge and spin. As for diffusion in equilibrium, the path needn't pass through that form, though a guest that starts there has to get out of it first. The guest may take a host atom's site while that atom stays beside it (within 3.3 Å for the lowest form, unless the path has a lower one, and about 4.7 Å on the way, or 0.3 Å more in the larger cell). It leaves out the energy to form the defect, and any trapping at others.", "method": "Plane-wave PAW DFT in our DFT code, on the host's r²SCAN lattice, with the supercell fixed and all atoms free. Forms were relaxed from many starts and joined by climbing-image elastic bands, in r²SCAN at 420 eV, in 90 sites with one mean-value k-point. The search then went on from its low forms and hops in 240 sites with the Γ point. In all it took 122 relaxations and 87 bands in r²SCAN. r²SCAN's barrier is from single points on the deciding structures, at 520 eV with one mean-value k-point. HSE06's adds to each of those the change from r²SCAN to HSE06 in the 90-site cell, where both relaxed the forms and the bands. HSE06 had no search of its own. The number of unpaired electrons was held, and a path on which it changes could be lower. A charged cell has a uniform background, and no correction, which would nearly cancel in a barrier. There is no zero-point, thermal, spin–orbit or added dispersion term.", "known_errors": "Against measured barriers of interstitials, r²SCAN missed 13 in covalent semiconductors, mostly silicon, by 0.11 eV on average (at worst 0.75 too low); 5 of H, Li and He in TiO₂, SnO₂ and In₂O₃ by 0.42 eV on average (at worst 1.15 too low); and 10 loosely measured ones, most in nitrides, by 0.43 eV on average (at worst 1.15 too low). HSE06 did about as well. None was of a halogen or in HfO₂, ZrO₂ or Al₂O₃, and a measured barrier can include trapping or be along a harder direction. The search can miss a lower form or path. A second one, with other random starts and twice the effort, moved 3 of 97 barriers by over 0.1 eV. VASP, on the same structures, came within 0.02 eV of 18 r²SCAN barriers of closed-shell defects in hosts with a gap, on average, and 0.11 at worst.", "doubts": ["Some of these results are doubtful; see the notes after them."], "migration_barrier_eV": {"r2SCAN": 0.6, "HSE06": 0.46}, "r2SCAN_barrier_is_for_travel": "within the (0 0 1) plane", "directions": {"about": "These are r²SCAN's as relaxed, and those by extent count from form A. Directions and planes are in the conventional cell, and stand for their equivalents, which together may span more dimensions than one path does. All but the lowest had a lighter search, and so are upper bounds.", "r2SCAN_barriers_by_extent_of_travel_eV": {"within the (0 0 1) plane": 0.6, "in all three dimensions": 1.51}}, "path": {"about": "Structures and energies here are r²SCAN's as relaxed, before the final single points, and energies count from form A. A letter stands for all of a form's copies by symmetry, and a hop may be taken either way. Up to five of the lowest forms are listed, with those on the path. Other atoms than those named may lie well off their sites.", "forms": {"A": {"r2SCAN_energy_eV": 0.0, "is": "Cu between the sites. Nearest to the guest are 4 O at 2.08 to 2.10 Å and 2 O at 2.53 to 2.54 Å."}, "B": {"r2SCAN_energy_eV": 0.02, "is": "Cu between the sites. Nearest to the guest are 4 O at 1.96 to 2.11 Å."}, "C": {"r2SCAN_energy_eV": 0.07, "is": "Cu between the sites. Nearest to the guest are 3 O at 1.87 to 1.88 Å."}, "D": {"r2SCAN_energy_eV": 0.2, "is": "Cu between the sites. Nearest to the guest are 4 O at 1.94 to 2.02 Å."}, "E": {"r2SCAN_energy_eV": 0.72, "is": "Cu between the sites. Nearest to the guest are 4 O at 1.94 to 2.04 Å."}}, "hops": [{"hop": 1, "between": ["A", "B"], "largest_moves": "O by 0.4 Å", "r2SCAN_energies_along_it_eV": [0.0, 0.02, 0.04, 0.03, 0.02]}, {"hop": 2, "between": ["B", "B"], "largest_moves": "Cu by 3.5 Å", "r2SCAN_energies_along_it_eV": [0.02, 0.0, 0.02, 0.1, 0.1, 0.41, 0.6, 0.4, 0.1, 0.12, 0.02], "is_the_highest": true, "its_moments_or_occupations_change_on_the_way": true}], "a_sequence_of_hops_that_repeats": [1, 2, 1], "at_the_highest_saddle": "Nearest to the guest are 4 O at 1.85 to 2.05 Å."}, "r2SCAN_as_relaxed_by_sites_in_the_supercell_eV": {"90": 0.51, "240": 0.6}, "structures": {"about": "The cells are the host's r²SCAN ones. The atoms are those within 4.5 Å of the guest, in Å from it, as r²SCAN relaxed them. The saddle needn't lie beside the lowest form.", "space_group": "P-3m1 (164)", "conventional_cell_ang": [[3.936, 0.0, 0.0], [-1.968, 3.408, 0.0], [0.0, 0.0, 6.124]], "supercell_ang": [[15.743, 0.0, 0.0], [-7.872, 13.634, 0.0], [0.0, 0.0, 18.372]], "lowest_form": ["Cu 0.00 0.00 0.00", "O 1.63 0.99 -0.83", "O -1.64 -1.00 0.83", "O 1.64 -1.00 0.83", "O -1.65 1.00 -0.83", "O 0.00 2.32 1.02", "O 0.00 -2.33 -1.02", "La 1.99 1.23 1.73", "La -2.00 1.23 1.73", "La 1.99 -1.24 -1.73", "La -1.99 -1.24 -1.73", "La 0.00 2.46 -1.66", "La 0.00 -2.47 1.66", "O 0.00 0.08 3.25", "O 0.00 -0.09 -3.25"], "highest_saddle": ["Cu 0.00 0.00 0.00", "O 0.00 0.17 -1.84", "O 0.00 -1.68 0.88", "O -1.60 0.99 0.83", "O 1.60 0.99 0.83", "La 0.00 0.15 2.57", "La 0.00 -2.34 -1.73", "La -2.12 1.32 -1.65", "La 2.12 1.32 -1.65", "O -1.89 -3.29 -0.78", "O 1.89 -3.29 -0.78", "O -2.03 -1.05 3.23", "O 2.03 -1.05 3.23", "O -2.22 -1.19 -3.05", "O 2.22 -1.19 -3.05", "O -3.93 0.15 -0.79", "O 3.93 0.15 -0.79", "O 0.00 2.47 3.20", "O -2.00 3.47 -0.78", "O 2.00 3.47 -0.78", "O 0.00 2.71 -3.07", "La -1.94 -3.23 1.64", "La 1.94 -3.23 1.64", "La -3.86 0.10 1.62", "La 3.86 0.10 1.62", "La -1.93 3.46 1.63", "La 1.93 3.46 1.63", "La 0.00 0.12 -4.43"]}, "notes_on_the_results": {"doubts": ["The lowest form's or the saddle's largest moves, in the smaller cell and then in HSE06, add up to over 0.8 Å, so HSE06's value is less sure."]}, "warnings_in_any_run_including_those_set_aside": {"cutoff_below_recommended": "The cutoff of 420 eV is below the recommended 500 eV.", "lost_moment": "An atom or the cell lost its initial magnetic moment.", "changed_spin": "The magnetic moment of an atom or the cell changed by 0.2 Bohr magnetons between two SCF runs.", "changed_orbitals": "An atom's p, d or f electrons moved to other orbitals or atoms between two SCF runs.", "neb_electronic_states": "The barrier may be based on energies from two different electronic states.", "neb_end_point": "The first end point is at least 0.017 eV higher than another geometry on the same side of the energy maximum, so the barrier from this end point is underestimated."}, "run_times": ["a first look at one charge, with several r²SCAN relaxations side by side, in our DFT code (91 atoms): 529 s on 16 vCPUs (AMD EPYC).", "a stretch of the search, which is many r²SCAN relaxations and elastic bands, in our DFT code, 9 runs (91 to 241 atoms): 1,762 to 7,068 s each on 16 vCPUs (AMD EPYC).", "r²SCAN single point, in our DFT code, 2 runs (91 atoms): 39 s each on 16 vCPUs (AMD EPYC).", "a stretch of the search, which is many r²SCAN relaxations and elastic bands, in our DFT code, 2 runs (241 atoms): 6,237 to 6,590 s each on 32 vCPUs (AMD EPYC).", "r²SCAN single point, at the higher cutoff and on the finer mesh, in our DFT code, 4 runs (241 atoms): 283 to 365 s each on 16 vCPUs (AMD EPYC).", "relaxations in r²SCAN and then in HSE06, in our DFT code, 3 runs (91 atoms): 265 to 322 s each on 16 vCPUs (AMD EPYC).", "elastic bands in r²SCAN and then in HSE06, with their ends' relaxations, in our DFT code (91 atoms): 2,869 s on 16 vCPUs (AMD EPYC).", "elastic bands in r²SCAN and then in HSE06, with their ends' relaxations, in our DFT code (91 atoms): 2,180 s on 32 vCPUs (AMD EPYC).", "HSE06 single point, in our DFT code (91 atoms): 246 s on 16 vCPUs (AMD EPYC)."]}